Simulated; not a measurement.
{"film": "densified amorphous SiO₂", "guest": "Ge", "method": "Plane-wave PAW DFT in our DFT code, at Γ, in fixed periodic cells with one added atom of the guest. Many starts were proposed by a learned potential, and r²SCAN found every structure here, with a cutoff of 330 eV, coarse grids and a held total spin. Energies are single points at those structures, with a free spin and the program's search for lower electronic states, in r²SCAN, r²SCAN+rVV10 and PBEsol at 570 eV, and in HSE06 and DD-PBE0 at 510 eV. (The cutoffs are smooth, and the program's warnings quote their upper ends, 10% higher.) Another method may prefer another site, spin or path than r²SCAN's. DD-PBE0 is PBE0 with 1/ε∞ of exact exchange, here 0.43. A full shell with a wide gap was tested for a magnetic state only in r²SCAN. There is no spin–orbit coupling, and no thermal or zero-point term. A cell's highest filled and lowest empty Kohn–Sham levels are given where they lie at the guest, shifted for its images, which can put them outside the gap.", "cells": "The film is modelled by 5 periodic cells, with no surface, which were chosen from 12 for a low energy and a wide gap. Each was built from chosen groups, with no dangling bond, by Wooten, Winer and Weaire's bond switching on our own rough springs, at a chosen 2.7 g/cm³, so its chemistry is assumed, and a deposited film has more defects. The learned potential PET-MAD-S 1.6 then relaxed each, with or without a brief anneal, and kept whichever of 40 or more local disturbances lowered it, and r²SCAN+rVV10 relaxed it to zero stress. This record uses 2 of them.", "check_against_measurements": "We found no measured energy of solution or charge level to check these against. Ten ions' bonds in silica, two silicate glasses and As₂Se₃ were a mean of 3.7% from those in X-ray absorption, and mostly too long, which missed our mark of 3%. The measured ions have compensating charges nearby, which these lack, and six are in a glass of another composition.", "known_errors": "Cells scatter by a median 0.14 eV, and in 10 trials another seed's first search moved the stablest energy by a mean of 0.15 eV (each about 6% of a typical one), and at worst by 0.65 eV. In cells four times as large, 9 energies at charge +1 moved by a mean of 0.02 eV (about 1%), 16 at +2 by 0.10 eV (2%), and 10 at higher charges by 0.25 eV (5%), and at worst by 0.53 eV. About a tenth of charged sites have a potential that is centred away from the guest, and can be further off. VASP's r²SCAN, at the same structures, differed from 21 energies of solution by a mean of 0.04 eV (1.5%). A search twice as hard found a site over 0.1 eV lower for 16 of 81 charges, and ended that much higher for 3. Real films have rarer and deeper sites, and other defects, than a few small cells do, and their density may differ.", "film_alone": {"atoms_in_a_cell": {"Si": 40, "O": 80}, "density_g_per_cm3": 2.57, "r²SCAN_permittivity_at_Γ_as_a_median_of_three_cells": {"static": 4.32, "optical": 2.33}, "gap_at_Γ_eV": {"r²SCAN": 6.37, "r²SCAN+rVV10": 6.26, "PBEsol": 5.62, "HSE06": 7.54, "DD-PBE0": 10.23}}, "definitions": "An energy of solution is that of moving one atom from its own crystal (diamond-type Ge, relaxed in each semilocal method on a dense mesh), or from the vacuum, to the lowest site found in a cell. Any electrons go to or from the middle of that method's gap. A real contact sets another Fermi level, and each eV higher adds the charge × 1 eV, so a negative energy needn't mean that the metal dissolves. A charge is the whole cell's, and needn't be the guest's oxidation state. Its images are corrected by Kumagai and Oba's scheme. Charges from 0 to +3 were tried. A learned potential relaxed over 100 starts in a cell, in its voids and its bonds, and at each charge r²SCAN relaxed the lowest few and some others. The guest replaces no atom, so a slow reaction with the film could end lower. A charge has values only if r²SCAN leaves no loose electron, hole or spin in the film in at least half of the cells, though the film's own bonds may take up or give a pair of electrons. A level under 0 or over the gap lies in a band. Two of the film's atoms count as bonded up to 0.33 Å over their covalent radii's sum, unless both are Si, Ge, B or P and they share two or more N, O or C neighbours. A bond is listed as broken or made only if their distance also changes by over 0.5 Å, and a metal's contacts with metals, Si or Ge aren't listed.", "stablest_charge_at_mid-gap": {"r²SCAN": "0", "r²SCAN+rVV10": "0", "PBEsol": "0", "HSE06": "+1", "DD-PBE0": "+2"}, "its_mean_energy_of_solution_eV": {"from_its_crystal": {"r²SCAN": 2.8, "r²SCAN+rVV10": 2.64, "PBEsol": 2.64}, "from_the_free_atom": {"r²SCAN": -1.08, "r²SCAN+rVV10": -1.42, "PBEsol": -1.51, "HSE06": -0.91, "DD-PBE0": -1.17}}, "references'_moments_μB": {"the_free_atom": 2.0}, "mean_charge_levels_over_the_valence_edge_eV": {"r²SCAN": {"+3/+2": -1.32, "+2/+1": 2.75, "+1/0": 2.99}, "r²SCAN+rVV10": {"+3/+2": -1.32, "+2/+1": 2.75, "+1/0": 2.98}, "PBEsol": {"+3/+2": -1.51, "+2/0": 2.62}, "HSE06": {"+3/+2": -0.53, "+2/+1": 3.64, "+1/0": 3.89}, "DD-PBE0": {"+3/+2": 0.99, "+2/+1": 5.16, "+1/0": 5.5}}, "methods_agree_on": {"the_stablest_charge": false, "the_sign_from_its_crystal": true, "the_sign_from_the_free_atom": true}, "by_charge": {"0": {"mean_from_its_crystal_eV": {"r²SCAN": 2.8, "r²SCAN+rVV10": 2.64, "PBEsol": 2.64}, "mean_from_the_free_atom_eV": {"r²SCAN": -1.08, "r²SCAN+rVV10": -1.42, "PBEsol": -1.51, "HSE06": -0.8, "DD-PBE0": -0.74}, "r²SCAN_lowest_sites": {"cell 1": {"from_its_crystal_eV": 2.88, "film's_bonds_changed": {"broken": {"Si–O": 1}}, "neighbours_Å": "O 1.82, Si 2.48", "guest's_Bader_charge_e": 0.94, "cell's_moment_μB": 0, "highest_filled_level": {"over_the_film's_valence_edge_eV": 2.87, "share_on_the_guest": 0.38}, "lowest_empty_level": {"over_the_film's_valence_edge_eV": 5.39, "share_on_the_guest": 0.56}, "atoms_within_3.6_Å_of_the_guest_xyz": "O -0.13 1.11 -1.44; Si 2.44 -0.12 0.47; O -1.98 1.39 0.74; Si 1.01 0.88 -2.55; O 1.52 -0.67 -2.44; O -0.20 -2.50 -1.59; O -1.11 -2.74 0.84; O 2.40 -1.68 0.94; O -1.09 0.35 2.95; O 1.21 2.70 1.20; Si -2.42 0.55 2.06; O 2.88 0.79 1.79; Si -0.24 -3.51 -0.30; O -2.98 -0.91 1.68; Si 0.96 -2.17 -2.67; Si -2.65 -2.26 0.85"}, "cell 2": {"from_its_crystal_eV": 2.71, "film's_bonds_changed": {"broken": {"Si–O": 1}}, "neighbours_Å": "O 1.80, Si 2.50", "guest's_Bader_charge_e": 0.93, "cell's_moment_μB": 0, "highest_filled_level": {"over_the_film's_valence_edge_eV": 2.77, "share_on_the_guest": 0.4}, "lowest_empty_level": {"over_the_film's_valence_edge_eV": 5.5, "share_on_the_guest": 0.52}, "atoms_within_3.6_Å_of_the_guest_xyz": "O 0.07 1.46 1.05; Si 1.87 0.85 -1.42; O -2.25 0.65 -0.94; O 1.29 -1.25 2.28; O 2.78 -0.53 -1.25; O -2.70 0.65 1.52; Si -0.03 3.02 1.34; Si -2.09 0.56 -2.55; O -0.79 1.37 -3.04; O -0.97 -0.43 3.35; O 0.12 -3.32 1.17; Si 1.56 -2.74 1.68; Si -3.49 0.79 0.14; O 2.67 2.21 -0.93"}}}, "+1": {"mean_from_its_crystal_eV": {"r²SCAN": 2.99, "r²SCAN+rVV10": 2.79, "PBEsol": 2.92}, "mean_from_the_free_atom_eV": {"r²SCAN": -0.89, "r²SCAN+rVV10": -1.27, "PBEsol": -1.23, "HSE06": -0.91, "DD-PBE0": -1.13}, "r²SCAN_lowest_sites": {"cell 1": {"from_its_crystal_eV": 3.18, "charge_correction_in_that_eV": 0.38, "film's_bonds_changed": "none", "neighbours_Å": "O 2.21, O 2.29", "guest's_Bader_charge_e": 0.8, "cell's_moment_μB": 1.0, "guest's_Hirshfeld_moment_μB": 0.73, "highest_filled_level": {"over_the_film's_valence_edge_eV": 2.77, "share_on_the_guest": 0.71}, "lowest_empty_level": {"over_the_film's_valence_edge_eV": 4.74, "share_on_the_guest": 0.57}, "atoms_within_3.6_Å_of_the_guest_xyz": "O 0.66 -1.39 1.59; O -2.24 -0.28 0.38; O 2.24 -1.25 -0.38; O 1.71 1.65 -1.80; Si 1.93 -2.22 0.88; O -1.81 -1.55 -1.98; Si -2.91 -0.88 -1.04; O -1.92 1.60 2.12; O 1.48 2.90 0.46; Si -0.19 -1.59 3.03; Si -3.07 0.74 1.42; Si 2.56 2.42 -0.63"}, "cell 2": {"from_its_crystal_eV": 2.8, "charge_correction_in_that_eV": 0.32, "film's_bonds_changed": {"broken": {"Si–O": 1}, "made": {"Si–O": 1}}, "neighbours_Å": "O 1.88", "guest's_Bader_charge_e": 0.79, "cell's_moment_μB": 1.0, "guest's_Hirshfeld_moment_μB": 0.71, "highest_filled_level": {"over_the_film's_valence_edge_eV": 3.25, "share_on_the_guest": 0.69}, "lowest_empty_level": {"over_the_film's_valence_edge_eV": 4.2, "share_on_the_guest": 0.71}, "atoms_within_3.6_Å_of_the_guest_xyz": "O -0.01 1.86 0.21; O -0.98 0.96 -2.63; Si -0.62 2.63 1.45; O -1.35 1.49 2.32; O 1.63 1.11 -2.42; O -0.16 -1.51 -2.95; O -3.10 -1.14 0.41; O 2.84 1.62 0.73; O 0.03 -3.25 -0.90; Si -1.40 -0.49 -3.20; Si 0.30 1.84 -3.01; O -2.59 -0.95 -2.23; O 2.65 -1.30 -2.03"}}}, "+2": {"mean_from_its_crystal_eV": {"r²SCAN": 3.42, "r²SCAN+rVV10": 3.17, "PBEsol": 3.01}, "mean_from_the_free_atom_eV": {"r²SCAN": -0.46, "r²SCAN+rVV10": -0.89, "PBEsol": -1.14, "HSE06": -0.78, "DD-PBE0": -1.17}, "r²SCAN_lowest_sites": {"cell 1": {"from_its_crystal_eV": 3.81, "charge_correction_in_that_eV": 1.49, "film's_bonds_changed": "none", "neighbours_Å": "O 1.99, O 2.08, O 2.24", "guest's_Bader_charge_e": 1.45, "cell's_moment_μB": 0, "lowest_empty_level": {"over_the_film's_valence_edge_eV": 3.68, "share_on_the_guest": 0.54}, "atoms_within_3.6_Å_of_the_guest_xyz": "O -0.87 -0.04 -1.79; O -0.45 -2.04 0.05; O -1.86 0.66 1.06; O 2.01 1.50 1.25; O -0.87 2.67 -0.09; O 1.16 1.54 -2.19; O 2.89 -0.24 -0.47; O 1.42 -1.99 -1.71; Si -1.52 2.30 1.35; Si 0.07 0.73 -3.03; Si 0.14 -2.89 -1.32; Si 3.00 0.21 1.10; Si -1.09 -2.65 1.51; Si -2.55 -0.43 -1.99; O -0.30 2.20 2.42; O 2.57 -1.06 2.01; Si -2.96 -0.34 1.84; O -3.07 -1.48 -0.88; O -2.48 -1.87 1.66; O -0.10 -2.28 2.72"}, "cell 2": {"from_its_crystal_eV": 3.03, "charge_correction_in_that_eV": 1.39, "film's_bonds_changed": {"broken": {"Si–O": 1}, "made": {"Si–O": 1}}, "neighbours_Å": "O 1.78, O 2.35, O 2.38", "guest's_Bader_charge_e": 1.44, "cell's_moment_μB": 0, "lowest_empty_level": {"over_the_film's_valence_edge_eV": 3.07, "share_on_the_guest": 0.64}, "atoms_within_3.6_Å_of_the_guest_xyz": "O -0.46 1.60 0.64; O 1.28 0.78 -1.81; O -1.21 0.59 -1.97; Si -0.02 1.56 -2.52; O 2.40 1.25 1.23; O -0.50 -1.84 -2.43; O 2.29 -1.60 -1.47; Si -1.00 2.32 1.98; Si -1.74 -0.82 -2.66; Si 2.40 -0.30 -2.43; O -0.22 2.97 -1.82; O -1.71 1.18 2.83; O -2.88 -1.24 -1.64; O -0.33 -3.56 -0.38"}}}, "+3": {"mean_from_its_crystal_eV": {"r²SCAN": 7.93, "r²SCAN+rVV10": 7.63, "PBEsol": 7.33}, "mean_from_the_free_atom_eV": {"r²SCAN": 4.05, "r²SCAN+rVV10": 3.57, "PBEsol": 3.18, "HSE06": 3.52, "DD-PBE0": 2.96}, "r²SCAN_lowest_sites": {"cell 1": {"from_its_crystal_eV": 8.36, "charge_correction_in_that_eV": 3.04, "film's_bonds_changed": {"broken": {"Si–O": 1}, "made": {"Si–O": 1}}, "neighbours_Å": "O 1.72, O 1.87, O 1.97", "guest's_Bader_charge_e": 1.89, "cell's_moment_μB": 1.0, "guest's_Hirshfeld_moment_μB": 0.51, "lowest_empty_level": {"over_the_film's_valence_edge_eV": -0.79, "share_on_the_guest": 0.49}, "atoms_within_3.6_Å_of_the_guest_xyz": "O -0.08 0.11 -1.72; O -1.76 0.52 0.37; O 1.06 1.56 0.55; O -1.09 -0.72 2.43; O 2.67 -0.31 1.22; O -0.87 2.76 -0.58; Si -2.45 -0.44 1.62; Si 1.02 -0.17 -2.94; Si -2.30 2.16 -0.18; Si 2.47 1.27 1.51; Si 0.64 3.09 -0.18; O 1.50 -1.70 -2.78"}, "cell 2": {"from_its_crystal_eV": 7.5, "charge_correction_in_that_eV": 3.11, "film's_bonds_changed": {"broken": {"Si–O": 2}, "made": {"Si–O": 2}}, "neighbours_Å": "O 1.77, O 2.07, O 2.11, O 2.38", "guest's_Bader_charge_e": 1.89, "cell's_moment_μB": 1.0, "guest's_Hirshfeld_moment_μB": 0.45, "lowest_empty_level": {"over_the_film's_valence_edge_eV": -0.94, "share_on_the_guest": 0.43}, "atoms_within_3.6_Å_of_the_guest_xyz": "O 1.39 -0.56 -0.95; O 0.49 -1.35 1.49; O -1.55 -0.70 -1.25; O -0.72 1.62 -1.60; O 1.52 0.84 1.97; O -2.01 0.88 1.61; O -0.30 -2.78 -0.48; O 1.82 1.92 -1.20; Si 2.55 0.48 -1.46; Si -1.86 0.66 -2.27; Si 1.66 -0.68 2.52; Si 0.14 -2.95 1.06; Si -1.23 -2.35 -1.72; Si 0.61 2.47 -2.12"}}}}, "doubts": ["Some of these results are doubtful; see the notes after them."], "notes_on_the_results": {"doubts": ["No lower charge than the stablest was tried."]}, "run_times": ["the guest's starting places, by geometry alone, 2 runs: 12 to 16 s each on 4 vCPUs (AMD EPYC 9755).", "relaxations with a learned potential, and not DFT, 16 runs (121 atoms): 5 to 26 s each on one shared H100.", "relaxations at each charge, in r²SCAN at the searches' cutoff, in our DFT code, 2 runs (121 atoms): 79 to 81 s each on one H100.", "single points in r²SCAN, then r²SCAN+rVV10, then PBEsol, with the search for lower states, in our DFT code, 10 runs (120 to 121 atoms): 51 to 279 s each on 8 vCPUs (AMD EPYC, AMD EPYC 9755).", "single points in HSE06, then DD-PBE0, with the search for lower states, in our DFT code, 2 runs (120 atoms): 13 to 21 s each on one H200.", "single points in HSE06, then DD-PBE0, with the search for lower states, in our DFT code, 8 runs (121 atoms): 15 to 41 s each on one H100.", "relaxations of the film with the guest taken out, in r²SCAN at the searches' cutoff, in our DFT code, 2 runs (120 atoms): 497 to 625 s each on 4 vCPUs (AMD EPYC 9755).", "single points in r²SCAN, with the search for lower states, in our DFT code, 2 runs (120 atoms): 49 to 55 s each on 8 vCPUs (AMD EPYC 9755).", "the free atom in r²SCAN, in our DFT code (1 atoms): 193 s on 8 vCPUs (AMD EPYC).", "the free atom in r²SCAN+rVV10, in our DFT code (1 atoms): 156 s on 8 vCPUs (AMD EPYC).", "the free atom in PBEsol, in our DFT code (1 atoms): 48 s on 8 vCPUs (AMD EPYC).", "the free atom in HSE06, in our DFT code (1 atoms): 116 s on 8 vCPUs (AMD EPYC).", "the free atom in DD-PBE0, in our DFT code (1 atoms): 117 s on 8 vCPUs (AMD EPYC 9755).", "the guest's own crystal, relaxed in r²SCAN, in our DFT code (2 atoms): 9 s on 8 vCPUs (AMD EPYC).", "the guest's own crystal, relaxed in r²SCAN+rVV10, in our DFT code (2 atoms): 16 s on 8 vCPUs (AMD EPYC).", "the guest's own crystal, relaxed in PBEsol, in our DFT code (2 atoms): 8 s on 8 vCPUs (AMD EPYC)."]}